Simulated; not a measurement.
{"formula": "UPt4Au", "space_group": "F-43m", "property": "a calculation that gave no result", "of": {"calculation": "a slab", "settings": {"faces": 3, "most_electrons": 2100, "hybrid_electrons": 1200, "states": true, "thickness": 12, "hybrid": false}, "face": "(1 0 0)", "cut": "1 of 3"}, "method": {"name": "a slab, for the crystal as relaxed in r²SCAN", "program": "dft"}, "notes": ["The remaining notes are on the crystal's structure and ground state.", "A partly filled 5f shell has several states in r²SCAN, and a calculation can end in one that is up to 0.1 eV per atom above the lowest, with another gap and another ranking of the magnetic orders. In our tests, r²SCAN's volumes for metals with moments on uranium ran from 4% too small to 7% too large.", "DFT can miss strong correlation in the 5f bands of uranium, so the real states at the Fermi level may be quite different.", "r²SCAN can give a metal moments that are too large, or that the real one lacks, and can choose the wrong order."], "caution": "Some of these results are doubtful; see the notes after them.", "structure": {"cell": {"a": 7.54}, "sites": [["U", "4a", 0, 0, 0], ["Pt", "16e", 0.6245, 0.6245, 0.6245], ["Au", "4c", 0.25, 0.25, 0.25]], "relaxed_in": "r²SCAN", "starting_structure": "a calculated one from the Materials Project"}, "ground_state": {"method": "r²SCAN", "program": "dft", "energy_above_hull_meV_per_atom": 0, "magnetic_order": "antiferromagnetic"}, "notes_on_the_results": {"notes": ["Those differ slightly, which adds to the error of any difference between the runs, and can by itself fail a check.", "The slab of (1 0 0) gave no values. A run needed more time or memory than it was given.", "The remaining notes are on the crystal's structure and ground state.", "The ground state's moments on uranium are the spins alone, without the orbital moments that spin–orbit coupling brings. The real moments on uranium, and their order, may be quite different, and in many such metals they vanish.", "In its magnetic order, a distortion strains the crystal by up to 0.4% and shifts atoms by up to 0.03 Å, which is averaged out in the structure that is given.", "Spin–orbit coupling takes the ground state's density of states at the Fermi level from 0.52 to 0.65 per eV per atom."]}, "run_times": {"this_calculation": ["The learned potential PET-OMat, first guess at the structure, which DFT may not use (12 atoms): 7 s on 4 vCPUs (AMD EPYC).", "The learned potential PET-OMat, screening and relaxations of candidate slabs, 3 runs (at most 96 atoms): from 66 s (1 face) to 4.0 min (7 faces) on 16 vCPUs, summing to 6.3 min.", "r²SCAN relaxation in a fixed cell (24 atoms, 49 k-points, spin-polarised, cell with vacuum, 3 steps): 8.3 min on 16 vCPUs (AMD EPYC).", "r²SCAN single point (24 atoms, 121 k-points, spin-polarised, cell with vacuum): 5.3 min on 32 vCPUs (AMD EPYC).", "r²SCAN single point, 5 runs (spin-polarised): from 2.2 min (12 atoms, 968 k-points) to 20 min (48 atoms, 36 k-points, cell with vacuum) on 16 vCPUs (AMD EPYC), summing to 58 min.", "r²SCAN single point, 2 runs (72 atoms, 36 k-points, spin-polarised, cell with vacuum): 24 to 60 min each on 32 vCPUs.", "r²SCAN relaxation in a fixed cell, with its SCF unconverged, 3 runs (28 k-points, spin-polarised, cell with vacuum): from 56 min (36 atoms, 3 steps) to 1.8 h (48 atoms) on 16 vCPUs (AMD EPYC), summing to 3.7 h.", "r²SCAN relaxation in a fixed cell, out of memory (48 atoms, 28 k-points, spin-polarised, cell with vacuum): 6 s on 32 vCPUs (AMD EPYC).", "r²SCAN relaxation in a fixed cell, unfinished (36 atoms, 28 k-points, spin-polarised, cell with vacuum): 5.0 h on 32 vCPUs (AMD EPYC).", "r²SCAN relaxation in a fixed cell, 2 runs (72 atoms, 16 k-points, spin-polarised, cell with vacuum, 5 steps): 7.8 to 29 min each on 32 vCPUs (AMD EPYC).", "r²SCAN relaxation in a fixed cell, 2 runs (48 atoms, 16 k-points, spin-polarised, cell with vacuum): 13 min (11 steps) and 14 min (6 steps) on 16 vCPUs (AMD EPYC).", "Together these used 314 vCPU-hours."]}}